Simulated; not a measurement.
{"formula": "Ti2TaC2", "space_group": "C2/c", "property": "optical response and colour of a metal", "method": {"name": "r²SCAN", "program": "dft", "known_error": "In our tests on 21 metals, its reflectance near 633 nm missed the measured one by 4 percentage points in the median, but by 19 to 28 in copper, TiN and AuAl₂, and in an earlier test by 38 in VN."}, "notes": ["The spectrum is that of independent particles, without local fields or spin–orbit coupling. The free electrons' damping isn't calculated, but taken as 0.1 eV. The transitions between bands are smeared by 0.1 eV, and their lifetimes, which would smooth peaks and dips, are left out.", "A reflectance is a flat surface's at normal incidence, and the colour is that of its mirror reflection in daylight. They and ε are means over polarisations. The film is free-standing and has that mean ε, and the sunlight is AM1.5G. The sphere is far smaller than the wavelength, and a value for a range is a mean over photon energy.", "The lowest plasmon is taken as the first energy at which ε₁ rises through zero with an ε₂ under 2, or under 5 if that zero is sharp. The strongest peak of energy loss can lie far higher. Over 8 eV ε₁ often grazes zero, so the plasmon can be many eV wide, and another zero could have counted. Its energy hasn't been tested against measurement."], "structure": {"cell": {"a": 5.321, "b": 9.258, "c": 5.337, "beta": 108.61}, "sites": [["Ti", "4e", 0, 0.0693, 0.25], ["Ti", "4e", 0, 0.7522, 0.25], ["Ta", "4e", 0, 0.4308, 0.25], ["C", "8f", 0.2484, 0.0855, 0.0015]], "relaxed_in": "r²SCAN", "starting_structure": "a calculated one from the Alexandria database"}, "values": {"unscreened_plasma_energy_of_free_electrons_eV": 3.99, "least_unscreened_plasma_energy_over_polarisations_eV": 3.17, "polarisation_of_plasmon_and_onset": "in the direction in which the crystal conducts best", "lowest_plasmon_eV": 18.37, "interband_onset_eV": null, "reflectance_percent": {"450 nm": 43, "550 nm": 49, "633 nm": 52, "650 nm": 51}, "permittivity_at_633_nm": {"ε1": 3.9, "ε2": 20}, "interband_ε2": {"0.5 eV": 38, "0.75 eV": 27, "1 eV": 22, "1.25 eV": 19, "1.5 eV": 18, "2 eV": 19, "3 eV": 12, "5 eV": 11}, "colour_CIELAB": {"L*": 75, "a*": 1, "b*": 6, "C*": 6}, "sunlight_absorbed_by_an_opaque_piece_percent": 48, "daylight_through_a_10_nm_film_percent": 27, "width_of_hyperbolic_range_eV": 0.0, "absorption_of_a_small_sphere_in_water_um2_per_um3": {"400 to 700 nm": 15, "700 to 1350 nm": 5.9}, "mean_interband_ε2_from_800_to_2500_nm": 23}, "ground_state": {"method": "r²SCAN", "program": "dft", "energy_above_hull_meV_per_atom": 71, "magnetic_order": "none"}, "notes_on_the_results": {"notes": ["The free electrons' plasma energy is 3.99 eV (4.7 at 54° from a, 4.0 along b and 3.2 at 35° from c). The plasmon is given for light polarised in the direction in which the crystal conducts best. That polarisation's ε₁ first rises through zero at 1.20 eV, but with an ε₂ of 21 that is too damped to count as a plasmon. The lowest zero that is sharp, or has little loss, is the plasmon at 18.37 eV.", "For light polarised in the direction in which the crystal conducts best, the ε₂ of the transitions between bands is already over 1 at 0.3 eV, the lowest energy that is looked at, so no onset is given. A clear window, in which it stays under 1 just above the plasmon, is looked for only where the plasmon lies under 5 eV.", "At 633 nm, depending on the polarisation, the reflectance runs from 49 to 54%, a contrast of 5 points.", "The absorption of a small sphere of it in water has no strong, clear peak between 0.5 and 5 eV, but rises to 42 μm² per μm³ by 5 eV. The sphere's plasmon needs ε₁ near −3.5 and a small ε₂.", "From 0.71 eV to 1.47 eV, ε₁ is negative for one polarisation and positive for another, and that is the widest of several such stretches. But to count as hyperbolic it has to be larger in size than ε₂ in both, and no such range is 0.05 eV wide. Within that stretch it comes nearest at 0.94 eV, where ε is −8.0 + 23i at 54° from a and 6.6 + 20i at 36° from c."]}, "run_times": {"this_property": ["r²SCAN single point with independent-particle optics (10 atoms, 8×8×8 k-mesh, 71 empty bands): 6.6 min on 16 vCPUs (AMD EPYC)."]}}